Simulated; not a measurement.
{"formula": "Mn3V(PO4)4", "space_group": "Pm", "property": "relaxed structure and formation energy", "method": {"name": "r²SCAN+U (U = 1.7 eV on Mn and 1 eV on V)", "program": "dft", "known_error": "On oxides and halides with a U in our tests, it missed measured formation enthalpies by 0.03 eV per atom and volumes by 1% on average. Its competing phases and elements may have used any of our builds. Put on one zero, their energies agreed within 0.13 meV per atom in nine of ten, but about one magnetic run in fifty ended in another state."}, "notes": ["A learned potential took the relaxation's first steps, and DFT finished it. No distortion of lower symmetry was looked for, except any that an order of spins or orbitals brings, so the crystal may be unstable against one.", "The hull is built from a list of measured and predicted phases of these elements, in the same method. Most of those were relaxed by a learned potential and then loosely by DFT, which in a few left the potential's cell as it was.", "The energies of the metals with a U, and of O₂, F₂ and Cl₂, each have a shift that is fitted to measured formation enthalpies.", "A label such as Mn1 counts that element's sites, in the structure's order.", "The formation energy is relative to Mn's fitted energy, V's fitted energy, black P (measured enthalpies usually start from red P or else from white P, which lies higher) and O₂'s fitted energy.", "In our tests on oxides, the gap in r²SCAN with a U missed measured ones by 0.5 eV on average, and was about as often too wide as too narrow.", "r²SCAN+U can choose the wrong magnetic order, or give one to a crystal that really has none."], "caution": "Some of these results are doubtful; see the notes after them.", "values": {"formation_energy_eV_per_atom": -2.373, "energy_above_hull_meV_per_atom": 39, "band_gap_eV": 0.34, "gap_is_direct": false, "least_direct_gap_eV": 0.37, "density_g_per_cm3": 3.57, "volume_Å3_per_atom": 11.56, "magnetic_order": "ferrimagnetic", "kind_of_order_is_decided_in_this_method": false, "net_moment_μB_per_formula_unit": 6.0, "dimensions_of_bonding": 3, "is_polar": true, "nearest_neighbours_Å": {"P–O": 1.5, "Mn–O": 1.86, "V–O": 1.93}, "neighbours": {"Mn1 and Mn3": "6 O (4 at 1.86 to 1.99 and 2 at 2.28 to 2.33 Å)", "Mn2": "6 O at 1.87 to 2.29 Å [MnO₆ octahedron, uneven bonds, angles 64 to 119°]", "V": "6 O (2 at 1.93, 2 at 2.07 and 2 at 2.08 Å) [VO₆ octahedron, angles 69 to 115°]", "P1, P2, P3 and P4": "4 O at 1.50 to 1.57 Å", "O1, O2, O3, O4, O6 and O8": "1 P at 1.52 to 1.54 Å and 1 Mn at 1.86 to 1.89 Å (P–O–Mn 131 to 137°)", "O5 and O7": "1 P at 1.50 to 1.51 Å and 1 V at 1.93 Å (P–O–V 140 to 143°)", "O9 and O12": "1 P at 1.55 to 1.57 Å, 1 Mn at 2.05 to 2.29 Å and 1 V at 2.07 to 2.08 Å", "O10 and O11": "1 P at 1.55 Å and 2 Mn (1 at 1.98 to 1.99 and 1 at 2.28 to 2.33 Å)"}, "shortest_distances_of_other_pairs_Å": {"Mn–V": 3.77, "Mn–Mn": 3.86}, "lowest_mixture_of_other_formulas": [{"formula": "Mn2P2O7", "space_group": "C2/m", "share_of_atoms": 0.458, "formation_energy_eV_per_atom": -2.459}, {"formula": "VO(PO4)", "space_group": "P4/n", "share_of_atoms": 0.292, "formation_energy_eV_per_atom": -2.397, "structure_is_from": "the Materials Project"}, {"formula": "MnPO4", "space_group": "P2_1/c", "share_of_atoms": 0.25, "formation_energy_eV_per_atom": -2.34, "structure_is_by_analogy": true}], "energy_above_that_mixture_meV_per_atom": 39}, "structure": {"cell": {"a": 4.824, "b": 5.908, "c": 9.733, "beta": 90.23}, "sites": [["Mn", "1a", 0, 0, 0], ["Mn", "1a", 0.3506, 0, 0.4952], ["Mn", "1b", 0.4955, 0.5, 0.9301], ["V", "1b", 0.877, 0.5, 0.4432], ["P", "1a", 0.5166, 0, 0.8115], ["P", "1a", 0.8235, 0, 0.3123], ["P", "1b", 0.0196, 0.5, 0.1157], ["P", "1b", 0.3149, 0.5, 0.622], ["O", "1a", 0.139, 0, 0.3344], ["O", "1a", 0.2036, 0, 0.8359], ["O", "1a", 0.5665, 0, 0.6564], ["O", "1a", 0.7728, 0, 0.1569], ["O", "1b", 0.068, 0.5, 0.2693], ["O", "1b", 0.2568, 0.5, 0.775], ["O", "1b", 0.6212, 0.5, 0.5946], ["O", "1b", 0.7061, 0.5, 0.0903], ["O", "2c", 0.1629, 0.2996, 0.5473], ["O", "2c", 0.1656, 0.2976, 0.0446], ["O", "2c", 0.6634, 0.2034, 0.8806], ["O", "2c", 0.682, 0.2048, 0.3831]], "relaxed_in": "r²SCAN+U (U = 1.7 eV on Mn and 1 eV on V)", "before_relaxation": {"source": "a calculated one from the Materials Project", "space_group": "Pm", "cell": {"a": 4.915, "b": 6.003, "c": 9.943, "beta": 90.57}, "sites": [["Mn", "1a", 0, 0, 0], ["Mn", "1a", 0.3803, 0, 0.492], ["Mn", "1b", 0.5042, 0.5, 0.9298], ["V", "1b", 0.8839, 0.5, 0.4324], ["P", "1a", 0.5185, 0, 0.8168], ["P", "1a", 0.8644, 0, 0.3058], ["P", "1b", 0.025, 0.5, 0.1148], ["P", "1b", 0.3219, 0.5, 0.6141], ["O", "1a", 0.1698, 0, 0.3185], ["O", "1a", 0.2076, 0, 0.8387], ["O", "1a", 0.5735, 0, 0.6672], ["O", "1a", 0.7728, 0, 0.1583], ["O", "1b", 0.0907, 0.5, 0.2687], ["O", "1b", 0.2793, 0.5, 0.7658], ["O", "1b", 0.6272, 0.5, 0.5824], ["O", "1b", 0.7139, 0.5, 0.0962], ["O", "2c", 0.163, 0.3055, 0.5409], ["O", "2c", 0.1664, 0.2988, 0.0459], ["O", "2c", 0.6635, 0.201, 0.8881], ["O", "2c", 0.7291, 0.2067, 0.3821]]}}, "notes_on_the_results": {"notes": ["Through their 6 O, Mn1 and Mn3 each share an edge with 1 P, and corners with 4 Mn (Mn–O–Mn 128 to 130°) and 4 P. Through its 6 O, Mn2 shares an edge with 1 P, and corners with 4 V and 4 P. Through its 6 O, V shares an edge with 1 P, and corners with 4 Mn and 4 P. Through its 4 O, each P shares edges with 0 to 1 Mn and 0 to 1 V, and corners with 2 to 4 Mn and 0 to 2 V.", "No other structure of this formula was found to lie lower.", "The magnetic order is undecided, since the lowest states are too close to rank with confidence.", "The gap depends on the order: in r²SCAN+U and on the same k-points, another state, with opposed spins and no net moment, has a gap that is 0.12 eV wider.", "Occupations of the d shells' natural orbitals, out of 1 for each spin, with U = 1.7 eV on Mn and 1 eV on V: Mn1, majority 0.99 × 4, 0.42 and minority 0.23, 0.11, 0.09, 0.07, 0.06; Mn2, majority 0.99 × 4, 0.47 and minority 0.21, 0.11, 0.08, 0.06, 0.05; Mn3, majority 0.99 × 4, 0.42 and minority 0.23, 0.12, 0.09, 0.07, 0.06; V, majority 0.98, 0.94, 0.23, 0.21, 0.15 and minority 0.21, 0.17, 0.10, 0.08, 0.07.", "The electrons with a U may settle in several states, and this is the lowest that a search found in this cell.", "The band gap is indirect, from the zone-boundary point k = (0, 0, 0.5) to Γ. Both edges of the gap belong to the majority spin. The least direct gap within one spin lies at Γ. Here k is in the reciprocal axes of the conventional cell."]}, "run_times": {"relaxation_and_ground_state": ["The learned potential PET-OMat, first guess at the structure, which DFT may not use (24 atoms): 22 s on 4 vCPUs (AMD EPYC).", "r²SCAN+U single point, 4 runs (24 atoms, spin-polarised): from 23 s (16 k-points, light settings) to 58 s (36 k-points) on 4 vCPUs (AMD EPYC), summing to 2.8 min.", "r²SCAN+U single point, 46 runs (spin-polarised): from 17 s (24 atoms, 48 k-points, light settings) to 66 s (24 atoms, 128 k-points) on 16 vCPUs (AMD EPYC), summing to 23 min.", "r²SCAN+U search for the lowest filling of the orbitals, 2 runs (24 atoms, 12 k-points, spin-polarised, light settings): 63 s to 5.5 min each on 4 vCPUs (AMD EPYC).", "r²SCAN+U relaxation, 4 runs (spin-polarised): from 60 s (24 atoms, 72 k-points, 6 steps) to 2.9 min (24 atoms, 128 k-points, 13 steps) on 16 vCPUs (AMD EPYC), summing to 7.5 min.", "r²SCAN+U single point with band energies, 2 runs (24 atoms, 128 k-points, spin-polarised): 59 s (bands at 120 k-points) and 1.8 min (bands at 10 k-points) on 16 vCPUs.", "Together these used 9.6 vCPU-hours."]}}